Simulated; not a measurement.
{"reaction": "WO2(OMe)2 → WO2(OMe) + OMe", "what": "Loss of OMe from dimethoxodioxotungsten as a radical, in the gas", "ligands": {"OMe": "methoxo"}, "about": "Each species is calculated as one uncharged molecule in vacuum, in its lowest form found, whatever its form in a real solid, liquid or vapour. Molecules are chosen to fill series, and some have never been made.", "series": ["Loss of OMe from MO2(OMe)2 as a radical, in the gas", "Loss of X from WO2X2 as a radical, in the gas"], "method": {"program": "The DFT code, in Gaussian basis sets, with all electrons and scalar relativity (X2C).", "structures": "Shapes, conformers and spins were searched with the learned potential OrbMol-v2. The lowest few of each spin were then relaxed in PBE0-D3(BJ), which also gave the harmonic vibrations. That used x2c-TZVPPall on C and H, and the energies' basis on other atoms.", "energies": "Single points on those structures, each with a search for lower electronic states, in x2c-TZVPPall (quadruple zeta from K on) with added diffuse functions, and with no counterpoise correction. Open shells are unrestricted, and so is a singlet where that lowers it. Each species has the spin that is lowest in ωB97M-V, which is the main method. ωB97M(2) is a double hybrid. Its second-order term can fail badly for a partly filled d shell, above all in the first row.", "CCSD(T)": "On restricted Hartree–Fock orbitals, in x2c-TZVPPall, plus MP2's change on going to x2c-QZVPPall with added diffuse functions. Hf to Hg instead have cc-pwCVTZ-PP and cc-pwCVQZ-PP, with core potentials. The valence is correlated, with any shells just under it, and the rest is frozen. It isn't extrapolated to a complete basis.", "thermal_terms": "An ideal gas at 1 bar, of rigid rotors with PBE0-D3(BJ)'s unscaled harmonic vibrations. The entropy of modes under about 100 cm⁻¹ is damped by Grimme's formula. Only one conformer counts, so entropies and free energies of floppy molecules are rough. All the methods share these terms, and the spin–orbit shift.", "charges_and_bond_orders": "Intrinsic charges and spin populations come from the DFT code's own form of intrinsic atomic orbitals, and bond orders are Wiberg–Mayer indices in similar orbitals.", "spin_orbit_coupling": "Its shift is that of self-consistent two-component PBE0, in a triple-zeta basis with spin–orbit core potentials on heavy atoms. A light degenerate radical has its first-order lowering instead, and a free F, Cl or Br atom has its hydride's shift plus that lowering (an atom's from the DFT code's built-in PBE atom)."}, "check_against_measurements": "This reaction counts as unchecked, as the check had too few cases like it. On 30 measured transition metals' bond enthalpies (nearly all to F, Cl or methyl, and none of them to Zr or Hf), ωB97M-V is off by a mean of 18 kJ/mol (4.8%), and passes the marks that were set beforehand.", "check_of_the_search": "Of 139 random reactions that were searched again, with 2.5 times the effort and other random starts, 0 of 263 species and 2 of 32 saddles came out over 4 kJ/mol lower. The largest fall in a barrier was 41 kJ/mol (13%). The reaction enthalpies moved by a mean of 0.1 kJ/mol (0.04%). That leaves out 1 whose repeat hadn't ended.", "products_less_reactants": {"enthalpy_at_298_K_kJ_per_mol": {"ωB97M-V": 433.5, "PBE0-D3(BJ)": 428.2, "r²SCAN-D4": 433.0, "ωB97M(2)": 445.1, "CCSD(T)": 446.2}, "agreement": "The 5 values agree on its sign. They span 18 kJ/mol, or 4% of ωB97M-V's.", "its_parts_kJ_per_mol": {"ωB97M-V electronic energy": 449.5, "spin–orbit shift": -1.7, "PBE0-D3(BJ) zero-point energy": -16.5, "heating to 298 K": 2.2}, "PBE0-D3(BJ)_entropy_at_298_K_J_per_mol_K": 179, "ωB97M-V_Gibbs_energy_at_1_bar_kJ_per_mol": {"298 K": 380, "500 K": 343, "700 K": 305}, "D3(BJ)_dispersion's_part_of_PBE0's_value_kJ_per_mol": 8.3}, "the_broken_bond_in_PBE0-D3(BJ)": {"ligand": "OMe", "distances_Å": {"W–O": 1.855}, "bond_order": 0.9, "relaxed_force_constant_N_per_m": 455, "ligand's_intrinsic_charge_e": -0.32, "ligand's_Bader_charge_e": -0.53, "electronic_energy_to_part_the_unrelaxed_fragments_kJ_per_mol": 465, "their_relaxation_afterwards_kJ_per_mol": {"the rest": -15, "the ligand": -6}}, "ceilings_on_the_rate": {"method": "A rough ceiling, as no path was searched: the equilibrium constant, times the rate at which the two products would rejoin if every collision of hard spheres 5 Å across did so, and at most kT/h. A barrier to rejoining, a change of spin or the need to line up makes the real rate lower, perhaps by powers of ten. It's the forward rate alone, in the high-pressure limit, so a small molecule at a reactor's pressure can be far slower, and a surface far faster. The rates aren't checked against measurements, and an error of 10 kJ/mol changes one 8-fold at 300 °C. The methods share their entropies, whose error can be tenfold too, and isn't in the spread.", "200 °C": {"log10_of_the_rate_per_s": {"ωB97M-V": -28.5, "PBE0-D3(BJ)": -27.9, "r²SCAN-D4": -28.5, "ωB97M(2)": -29.8, "CCSD(T)": -29.9}, "spread_across_methods_in_powers_of_ten": 2.0, "in_ωB97M-V": {"set_by": "the products' parting", "ΔH_kJ_per_mol": 432, "log10_of_the_prefactor_of_exp(−ΔH/RT)_per_s": 19.2}}, "300 °C": {"log10_of_the_rate_per_s": {"ωB97M-V": -20.2, "PBE0-D3(BJ)": -19.7, "r²SCAN-D4": -20.1, "ωB97M(2)": -21.2, "CCSD(T)": -21.3}, "spread_across_methods_in_powers_of_ten": 1.6, "in_ωB97M-V": {"set_by": "the products' parting", "ΔH_kJ_per_mol": 431, "log10_of_the_prefactor_of_exp(−ΔH/RT)_per_s": 19.2}}, "400 °C": {"log10_of_the_rate_per_s": {"ωB97M-V": -14.3, "PBE0-D3(BJ)": -13.9, "r²SCAN-D4": -14.3, "ωB97M(2)": -15.2, "CCSD(T)": -15.3}, "spread_across_methods_in_powers_of_ten": 1.4, "in_ωB97M-V": {"set_by": "the products' parting", "ΔH_kJ_per_mol": 430, "log10_of_the_prefactor_of_exp(−ΔH/RT)_per_s": 19.1}}}, "species": [{"species": "WO2(OMe)2", "name": "dimethoxodioxotungsten", "formula": "C2H6O4W", "spin": "singlet", "starts_relaxed": {"by the learned potential": 32, "by DFT, until clearly higher": 2}, "in_PBE0-D3(BJ)": {"bonds_to_the_centre": [{"ligand": "O", "count": 2, "distances_Å": {"W–O": 1.704}, "bond_order": 1.74, "relaxed_force_constant_N_per_m": 883, "ligand's_intrinsic_charge_e": -0.64}, {"ligand": "OMe", "count": 2, "distances_Å": {"W–O": 1.855}, "bond_order": 0.9, "relaxed_force_constant_N_per_m": 455, "ligand's_intrinsic_charge_e": -0.32}], "angles_degrees": {"O–W–O": [108, 109, 110]}, "centre's_charge_e": {"intrinsic": 1.93, "Bader": 2.95}, "dipole_moment_D": 3.55, "highest_filled_level_eV": -8.57, "orbital_gap_eV": 7.41, "zero_point_energy_kJ_per_mol": 237.0, "entropy_at_298_K_J_per_mol_K": 424, "strongest_harmonic_infrared_bands_[cm⁻¹,km/mol]": [[598, 154], [999, 216], [1036, 137], [1143, 637], [1190, 146]], "atoms_Å": "W 0.000 0.000 0.000; O 1.679 -0.116 0.266; O -0.288 1.295 -1.070; C -1.154 -2.005 -1.994; O -0.630 -1.571 -0.760; H -0.401 -2.595 -2.519; H -2.027 -2.630 -1.802; H -1.446 -1.154 -2.614; C -0.504 0.601 2.952; O -0.854 0.313 1.617; H -0.713 1.652 3.161; H 0.554 0.399 3.130; H -1.109 -0.021 3.613"}}, {"species": "WO2(OMe)", "name": "methoxodioxotungsten", "formula": "CH3O3W", "spin": "doublet", "⟨S²⟩_in_ωB97M-V": 0.755, "starts_relaxed": {"by the learned potential": 24, "by DFT, until clearly higher": 5}, "in_PBE0-D3(BJ)": {"bonds_to_the_centre": [{"ligand": "O", "count": 2, "distances_Å": {"W–O": 1.703}, "bond_order": 1.81, "relaxed_force_constant_N_per_m": 872, "ligand's_intrinsic_charge_e": -0.63}, {"ligand": "OMe", "count": 1, "distances_Å": {"W–O": 1.849}, "bond_order": 0.93, "relaxed_force_constant_N_per_m": 436, "ligand's_intrinsic_charge_e": -0.32}], "angles_degrees": {"O–W–O": [112, 117, 120]}, "centre's_charge_e": {"intrinsic": 1.58, "Bader": 2.41}, "centre's_intrinsic_spin_population": 1.05, "dipole_moment_D": 4.78, "highest_filled_level_eV": -7.26, "orbital_gap_eV": 3.93, "zero_point_energy_kJ_per_mol": 125.1, "entropy_at_298_K_J_per_mol_K": 369, "strongest_harmonic_infrared_bands_[cm⁻¹,km/mol]": [[999, 225], [1044, 150], [1178, 63], [1197, 266], [3045, 48]], "atoms_Å": "W 0.000 0.000 0.000; O -0.653 0.505 -1.489; O -1.042 0.348 1.299; C 2.932 0.604 0.962; O 1.830 0.142 0.222; H 3.277 1.551 0.544; H 2.668 0.741 2.012; H 3.735 -0.131 0.883"}}, {"species": "OMe", "name": "methoxyl radical", "formula": "CH3O", "smiles": "C[O]", "spin": "doublet", "⟨S²⟩_in_ωB97M-V": 0.754}], "run_times": ["search over shapes, conformers and spins, with the learned potential OrbMol-v2, 3 runs (5 to 13 atoms): 16 to 90 s each on 4 vCPUs (AMD EPYC, Intel Xeon).", "PBE0-D3(BJ) relaxations and vibrations, in the DFT code (13 atoms): 405 s on 8 vCPUs (AMD EPYC).", "single points in four functionals, with PBE0's charges and bond orders, in the DFT code (13 atoms): 119 s on 8 vCPUs (AMD EPYC).", "PBE0-D3(BJ) relaxations and vibrations, in the DFT code, 2 runs (5 to 8 atoms): 26 to 1,381 s each on 4 vCPUs (AMD EPYC).", "single points in four functionals, with PBE0's charges and bond orders, in the DFT code, 2 runs (5 to 8 atoms): 17 to 171 s each on 4 vCPUs (AMD EPYC).", "PBE0 single points without and with spin–orbit coupling, in the DFT code, 3 runs (5 to 13 atoms): 7 to 52 s each on 4 vCPUs (AMD EPYC).", "CCSD(T) in a triple-zeta basis, and MP2 in a quadruple-zeta one, in the DFT code, 2 runs (8 to 13 atoms): 209 to 263 s each on 16 vCPUs (AMD EPYC).", "CCSD(T) in a triple-zeta basis, and MP2 in a quadruple-zeta one, in the DFT code (5 atoms): 16 s on 4 vCPUs (AMD EPYC).", "PBE0-D3(BJ) single points of the two unrelaxed fragments, in the DFT code (8 atoms): 17 s on 4 vCPUs (AMD EPYC)."]}